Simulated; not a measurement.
{"formula": "Ba3ZnON2", "space_group": "P4/mmm", "property": "point defect", "of": {"defect": "La on Ba's site", "site": ["Ba", "2h", 0.5, 0.5, 0.2818]}, "method": {"name": "r²SCAN supercell at one k-point, searched from several starting structures in PBEsol, relaxed in VASP, given its energies by single points in our DFT code, corrected for its size, and set against HSE06's band edges", "program": "VASP 6.6.1 for the supercells' structures, with our DFT code for their energies, our DFT code for the band edges and the permittivity, and pydefect 0.10.1 for the correction", "known_error": "Twenty donors' levels were 0.15 eV from measured ones on average, but the seven deeper than 0.1 eV were 0.4 off and the worst 1.4; formation energies were 0.5 eV off for Schottky and Frenkel pairs, nearly all in halides, and a like calculation of neutral oxygen vacancies was 0.8 eV off. All those tests but the oxygen vacancies' had VASP's energies for the supercells, and not our DFT code's. The cells weren't relaxed again in our DFT code, which would usually change the energies only slightly."}, "notes": ["Charges from +1 to −1 were calculated, in a supercell of 56 atoms whose images lie 11.6 Å apart. There, at one mean-value k-point, away from Γ, VASP relaxed eleven defect structures with PBEsol, and then, with r²SCAN, the best at each charge that the defect held. A relaxation stops, often at its first step in the second functional, once it is predicted to gain under 4 meV more in the first or 8 meV in the second, and that gain is counted. One that runs out of steps may have up to 50 meV left. The size correction (after Kumagai and Oba) uses a static permittivity of 53 to 56 by axis. Of two sites it is on the one that is lowest at a charge of +1, by 0.32 eV in PBEsol. Its other charges were started only there, and on another site its levels may differ.", "Only the nearest neighbours are listed, so longer bonds may be left out."], "caution": "Some of these results are doubtful; see the notes after them.", "values": {"host_band_gap_eV": 1.29, "stable_charges": [1, 0], "further_charges_may_be_stable": true, "transition_levels": [{"charges": "+1/0", "above_valence_band_eV": 1.29, "below_conduction_band_eV": 0.0, "kind": "shallow donor"}], "formation_energy_with_fermi_level_at_valence_band_top_eV": {"+1": -0.8, "0": 0.48}, "formation_energy_with_fermi_level_in_mid_gap_eV": -0.16, "growth_for_these_energies": {"favours_the_defect": "most", "chemical_potentials_from_elements_at_0_K_eV": {"La": -2.03, "Ba": -0.39}, "in_equilibrium_with": ["the phases into which the crystal would decompose, in its place", "N₂ gas at 1000 K and 1 bar", "solid Ba₂ZnN₂ from the Materials Project", "solid BaZn₅ from the Materials Project", "solid LaN from our own calculations"]}}, "structure": {"cell": {"a": 4.107, "c": 9.167}, "sites": [["Ba", "1a", 0, 0, 0], ["Ba", "2h", 0.5, 0.5, 0.2818], ["Zn", "1b", 0, 0, 0.5], ["O", "1c", 0.5, 0.5, 0], ["N", "2g", 0, 0, 0.3011]], "relaxed_in": "r²SCAN", "starting_structure": "a calculated one from the Materials Project"}, "ground_state": {"method": "r²SCAN", "program": "our DFT code", "energy_above_hull_meV_per_atom": 9, "magnetic_order": "none"}, "notes_on_the_results": {"notes": ["Aligned by the mean electrostatic potential, HSE06's valence-band top lies 0.48 eV below r²SCAN's, and its conduction-band bottom 0.21 eV above r²SCAN's, whose gap is 0.60 eV with the supercell's settings. Unless it is said below, a deep level stays put while those edges move, so its depth changes by that edge's shift.", "The formation energies and levels are from single points in our DFT code with r²SCAN, at the same k-point, on the structures that VASP relaxed: the perfect cell's and the defect's at a charge of +1. The elements' energies are our DFT code's too, as the chemical potentials are. The structures, the spins, the orbitals that decide which states count and the band masses are VASP's. So are r²SCAN's own gap and band edges above.", "The level (+1/0) is shallow: no deeper state of its electron was found by a search that began in PBEsol, and a hydrogen-like model with a calculated band mass of 0.57 free-electron masses binds it by under 0.01 eV.", "At a charge of +1, it has 1 O at 2.30 Å and 4 N at 2.65 Å, where Ba had 1 O at 2.58 Å and 4 N at 2.91 Å.", "These energies put the crystal 9 meV per atom above its competing phases of other formulas, which is within the functional's error, so it is taken as level with them, which narrows the chemical potentials' range or fixes them.", "Where La has a partly filled d or f shell, its levels are less sure, since r²SCAN misplaces such a shell. At a charge of −1 the extra electrons spread widely from each of the search's usual starting structures that settled in PBEsol, whose conduction band lies too low. So four distorted starting structures were relaxed again at a k-point where that band lies 0.27 eV higher. None gave a settled structure with those electrons localised in the gap. A DX centre isn't ruled out.", "N₂ and O₂ are taken as no richer than at 1000 K and 1 bar, and all else is at 0 K. With the Fermi level less than 0.80 eV above the valence-band top its energy is below zero, so it would form until it had pushed the Fermi level back.", "The remaining notes are on the crystal's structure and ground state.", "At its size, the gap in r²SCAN is typically 20 to 40% too narrow, by our tests, and can be under half the real one."]}, "run_times": {"this_property": ["Our DFT code, r²SCAN single point (7 atoms, 64 k-points): 7 s on 4 vCPUs (Intel Xeon).", "Our DFT code, HSE06 single point with band energies (7 atoms, 147 k-points, bands at 2 k-points): 57 s on 16 vCPUs (Intel Xeon).", "Our DFT code, r²SCAN single point with band energies (7 atoms, 128 k-points, bands at 4 k-points): 9 s on 4 vCPUs (Intel Xeon).", "Our DFT code, r²SCAN DFPT Γ-point phonons, permittivity and Born charges with their ground state (7 atoms, 256 k-points, further k-points of its own for the field's response): 50 s on 16 vCPUs (AMD EPYC).", "Our DFT code, r²SCAN DFPT Γ-point phonons with their ground state (7 atoms, 968 k-points): 51 s on 16 vCPUs (AMD EPYC).", "pydefect, finite-size charge corrections, 10 runs: 2 s each on 4 vCPUs (AMD EPYC), summing to 20 s.", "Our DFT code, r²SCAN single point, 2 runs (56 atoms, 1 k-point): 22 s (charged cell) and 75 s on 4 vCPUs (Intel Xeon).", "Its runs, timed or not, include those on the perfect crystal, and any on an element, but not those behind its hull of competing phases."]}}